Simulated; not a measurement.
{"formula": "K4CdBi2", "space_group": "C222_1", "property": "relaxed structure and formation energy", "method": {"name": "r²SCAN+rVV10", "program": "dft"}, "notes": ["A learned potential took the relaxation's first steps, and DFT finished it. No distortion of lower symmetry was looked for, except any that an order of spins or orbitals brings, so the crystal may be unstable against one.", "The values with spin–orbit coupling rest on a further run, with no atom moved. All the others leave it out.", "The hull is built from a list of measured and predicted phases of these elements, in the same method. Most of those were relaxed by a learned potential and then loosely by DFT, which in a few left the potential's cell as it was.", "Without spin–orbit coupling, which lowers free atoms of Tl, Pb, Bi and Po, the cohesive energy is too high.", "A label such as K1 counts that element's sites, in the structure's order.", "The formation energy is relative to bcc K, hcp Cd and rhombohedral Bi.", "Its two gaps alone don't show whether spin–orbit coupling has inverted the bands.", "Without spin–orbit coupling, the gap in r²SCAN+rVV10 of a compound of Pb, Bi or Po can be far wider than the real one, as it is in PbTe and Bi₂Te₃.", "With spin–orbit coupling a gap in r²SCAN+rVV10 is usually too narrow, unless the bands are inverted, so it needn't be nearer the real one than the gap without."], "structure": {"cell": {"a": 6.322, "b": 10.507, "c": 17.545}, "sites": [["K", "4a", 0.1368, 0, 0], ["K", "4b", 0, 0.9959, 0.25], ["K", "8c", 0.1233, 0.3366, 0.8984], ["Cd", "4b", 0, 0.3366, 0.25], ["Bi", "8c", 0.136, 0.3238, 0.103]], "relaxed_in": "r²SCAN+rVV10", "before_relaxation": {"source": "a guess, made by putting other elements into another crystal's structure, and relaxing or resizing it with learned potentials", "space_group": "C222_1", "cell": {"a": 6.256, "b": 10.661, "c": 18.023}, "sites": [["K", "4a", 0.1024, 0, 0], ["K", "4b", 0, 0.993, 0.25], ["K", "8c", 0.0919, 0.3343, 0.9011], ["Cd", "4b", 0, 0.3321, 0.25], ["Bi", "8c", 0.1001, 0.3304, 0.103]]}}, "values": {"formation_energy_eV_per_atom": -0.466, "energy_above_hull_meV_per_atom": 8, "cohesive_energy_eV_per_atom": 1.91, "band_gap_eV": 0.79, "gap_is_direct": true, "least_direct_gap_eV": 0.79, "density_g_per_cm3": 3.91, "volume_Å3_per_atom": 41.62, "magnetic_order": "none", "formation_energy_with_spin_orbit_eV_per_atom": -0.462, "band_gap_with_spin_orbit_eV": 0.46, "least_direct_gap_with_spin_orbit_eV": 0.46, "dimensions_of_bonding": 3, "is_polar": false, "nearest_neighbours_Å": {"Cd–Bi": 2.72, "K–Bi": 3.51, "K–Cd": 3.58}, "neighbours": {"K1": "6 Bi (2 at 3.85, 2 at 4.08 and 2 at 4.09 Å) and 8 K at 3.95 to 4.47 Å", "K2": "3 Cd at 3.58 Å, 2 Bi at 3.90 Å and 6 K (2 at 3.94, 2 at 4.43 and 2 at 4.47 Å) [2 more Bi at 4.39 Å]", "K3": "4 Bi at 3.51 to 3.65 Å, 5 K at 3.94 to 4.43 Å and 2 Cd at 3.97 and 4.38 Å", "Cd": "2 Bi at 2.72 Å (174° apart) and 5 K (3 at 3.58 and 2 at 3.97 Å)", "Bi": "1 Cd at 2.72 Å and 8 K at 3.51 to 4.09 Å [1 more K at 4.39 Å]"}, "lowest_mixture_of_other_formulas": [{"formula": "K3Bi", "space_group": "P6_3/mmc", "share_of_atoms": 0.571, "formation_energy_eV_per_atom": -0.507, "structure_is_from": "the Materials Project"}, {"formula": "KCdBi", "space_group": "Pnma", "share_of_atoms": 0.429, "formation_energy_eV_per_atom": -0.43, "structure_is_by_analogy": true}], "energy_above_that_mixture_meV_per_atom": 8}, "notes_on_the_results": {"notes": ["Another structure of this formula, one built by analogy with a form of K₄CdAs₂, in space group R-3m, lies 9 meV per atom above the crystal.", "No moments survive from a start with parallel spins.", "The band gap is direct, at Γ."], "on_the_method": {"known_error": "On compounds with a large volume per atom in our tests, it missed measured formation enthalpies by 0.06 eV per atom and volumes by 1.7% on average. Its competing phases and elements may have used any of our builds. Put on one zero, their energies agreed within 0.13 meV per atom in nine of ten, but about one magnetic run in fifty ended in another state."}}, "run_times": {"relaxation_and_ground_state": ["The learned potential PET-MAD, first guess at the structure, which DFT may not use (14 atoms): 12 s on 4 vCPUs (Intel Xeon).", "r²SCAN+rVV10 single point, 2 runs (14 atoms, 24 k-points): 13 s and 33 s (spin-polarised) on 4 vCPUs (Intel Xeon).", "r²SCAN+rVV10 single point (14 atoms, 96 k-points): 17 s on 16 vCPUs (Intel Xeon).", "r²SCAN+rVV10 relaxation, 2 runs (14 atoms): 12 s (72 k-points, 2 steps) and 27 s (30 k-points, 6 steps) on 16 vCPUs (Intel Xeon).", "r²SCAN+rVV10 single point with band energies, 2 runs (14 atoms, 42 k-points): 17 s (bands at 26 k-points) and 39 s (bands at 82 k-points) on 16 vCPUs (Intel Xeon).", "r²SCAN+rVV10+SOC single point with band energies, 2 runs (14 atoms, 24 k-points): 28 s (with a search for the band edges over many further k-points) and 46 s (bands at 9 k-points) on 16 vCPUs (Intel Xeon).", "Together these used 53 vCPU-minutes."]}}